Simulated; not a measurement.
{"series": "Films of NiBi (space group P6_3/mmc) with diffuse faces", "what_changes": "the face and the current's direction", "about": "These values are gathered from the members' own records, and the series may have further members that aren't given here. A pair of members is compared in the methods that have both. The methods disagree on it if two put it in opposite orders, each by more than any stated margin, and it's otherwise too close to tell if one is within that margin. Signs are counted likewise. A percentage is null where the mean size is within the margin. Agreement between methods doesn't show that they're right.", "quantities": [{"quantity": "the resistivity at 10 nm and 295 K, in µΩ cm", "methods_and_checks": ["Plane-wave PAW DFT, on perfect crystals, each at its functional's own 0 K lattice. Each film or square line is a flawless single crystal at 295 K, with the bulk's bands, and with walls that are assumed to scatter every electron diffusely. Grain boundaries, liners, surface states and confinement are left out, so the narrowest widths only show that model's limit. It's solved in the relaxation-time approximation, in which each state takes the transport time of the nearest patch of the Fermi surface in the bulk's full Boltzmann solution for scattering by phonons. A mean is over 192 evenly spread orientations, as for long grains in series. This model passed its lab check on elemental metals' films. With diffuse faces the main method differed from 16 measured rises in resistivity of thin single-crystal films, of 6 elemental metals and nearly all from one laboratory, by 39% on average (12 too low), where our limit for passing is 50%, and gave about half of the one magnet's. It differed from 12 less certain values by a factor of 1.5 on average. An earlier study of this model missed a stricter limit on more films. Lines are unchecked. No compound has a firm check. The indices count a conventional cell whose a, b and c are 4.12, 4.12 and 5.24 Å."], "members": [{"member": "(0001), with the current along [11-20]", "r²SCAN": 14.8, "PBEsol": 13.4, "RPBE": 15.0, "r²SCAN with spin–orbit coupling": 19.0}, {"member": "(0001), with the current at right angles to [11-20]", "r²SCAN": 14.8, "PBEsol": 13.4, "RPBE": 15.0, "r²SCAN with spin–orbit coupling": 19.0}, {"member": "(10-10), with the current along [-12-10]", "r²SCAN": 13.0, "PBEsol": 12.0, "RPBE": 13.7, "r²SCAN with spin–orbit coupling": 16.8}, {"member": "(10-10), with the current at right angles to [-12-10]", "r²SCAN": 18.5, "PBEsol": 18.2, "RPBE": 21.1, "r²SCAN with spin–orbit coupling": 23.1}, {"member": "(11-20), with the current along [0001]", "r²SCAN": 19.5, "PBEsol": 19.3, "RPBE": 22.2, "r²SCAN with spin–orbit coupling": 24.2}, {"member": "(11-20), with the current at right angles to [0001]", "r²SCAN": 14.2, "PBEsol": 13.0, "RPBE": 14.7, "r²SCAN with spin–orbit coupling": 18.2}, {"member": "(10-11), with the current along [-12-10]", "r²SCAN": 13.8, "PBEsol": 12.7, "RPBE": 14.4, "r²SCAN with spin–orbit coupling": 17.8}, {"member": "(10-11), with the current at right angles to [-12-10]", "r²SCAN": 15.8, "PBEsol": 15.3, "RPBE": 17.6, "r²SCAN with spin–orbit coupling": 20.1}], "agreement": {"margin": 0.1, "all methods": {"on_each_member's_sign": {"agree": 8, "disagree": 0}, "on_each_pair's_order": {"agree": 27, "disagree": 0, "too_close_to_tell": 1}}, "PBEsol against r²SCAN": {"on_each_member's_sign": {"agree": 8, "disagree": 0}, "on_each_pair's_order": {"agree": 27, "disagree": 0, "too_close_to_tell": 1}, "mean_difference": -0.888, "mean_absolute_difference_as_percent_of_the_mean_size": 5.7, "mean_absolute_difference_in_changes_between_members_as_percent_of_their_mean_size": 21.8}, "RPBE against r²SCAN": {"on_each_member's_sign": {"agree": 8, "disagree": 0}, "on_each_pair's_order": {"agree": 27, "disagree": 0, "too_close_to_tell": 1}, "mean_difference": 1.16, "mean_absolute_difference_as_percent_of_the_mean_size": 7.5, "mean_absolute_difference_in_changes_between_members_as_percent_of_their_mean_size": 45.4}, "r²SCAN with spin–orbit coupling against r²SCAN": {"on_each_member's_sign": {"agree": 8, "disagree": 0}, "on_each_pair's_order": {"agree": 27, "disagree": 0, "too_close_to_tell": 1}, "mean_difference": 4.22, "mean_absolute_difference_as_percent_of_the_mean_size": 27.2, "mean_absolute_difference_in_changes_between_members_as_percent_of_their_mean_size": 13.8}}}]}